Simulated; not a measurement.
{"formula": "K2C5O9N8", "space_group": "P-1", "property": "refractive index and optical absorption", "method": {"name": "r²SCAN by independent particles, moved to HSE06's gap, without excitons, local fields, phonons or spin–orbit coupling", "program": "dft", "known_error": "In our tests on 54 crystals with direct gaps over 1.2 eV, it missed the refractive index measured below the gap by 3% on average, while Abbe numbers were about a quarter too high, and absorption near the edge was often only half the measured."}, "notes": ["Local fields, which are strong in a molecule or a molecular ion, would lower the index most along its bonds, and can halve the birefringence, though they hardly changed a carbonate's.", "The onsets share the error of HSE06's gap. In our tests on 150 semiconductors to which it gave 1 to 4 eV, HSE06 missed the measured gap by 0.3 eV on average, and was up to about 1 eV too narrow in ionic ones.", "Coordinates of k are in the reciprocal axes of the conventional cell.", "The remaining notes are on the crystal's structure and ground state.", "The gap in r²SCAN is typically 20 to 30% too narrow, by our tests."], "structure": {"cell": {"a": 7.305, "b": 7.602, "c": 12.692, "alpha": 96.14, "beta": 95.22, "gamma": 117.52}, "sites": [["K", "2i", 0.0193, 0.1979, 0.3212], ["K", "2i", 0.176, 0.82, 0.0293], ["C", "2i", 0.2843, 0.3479, 0.6369], ["C", "2i", 0.2957, 0.3863, 0.75], ["C", "2i", 0.4139, 0.2926, 0.5764], ["C", "2i", 0.4247, 0.3741, 0.8392], ["C", "2i", 0.4751, 0.8017, 0.5515], ["O", "2i", 0.0433, 0.4266, 0.66], ["O", "2i", 0.0841, 0.4854, 0.8428], ["O", "2i", 0.1425, 0.1037, 0.8701], ["O", "2i", 0.2441, 0.4829, 0.0636], ["O", "2i", 0.2622, 0.989, 0.2681], ["O", "2i", 0.3093, 0.3473, 0.1943], ["O", "2i", 0.3348, 0.7534, 0.4613], ["O", "2i", 0.4306, 0.2129, 0.982], ["O", "2i", 0.4706, 0.9648, 0.81], ["N", "2i", 0.1351, 0.3713, 0.5855], ["N", "2i", 0.148, 0.4385, 0.7655], ["N", "2i", 0.3337, 0.2264, 0.901], ["N", "2i", 0.3637, 0.2237, 0.4686], ["N", "2i", 0.3662, 0.4808, 0.137], ["N", "2i", 0.4076, 0.8506, 0.6389], ["N", "2i", 0.4096, 0.689, 0.3767], ["N", "2i", 0.4529, 0.0562, 0.2713]], "relaxed_in": "r²SCAN", "starting_structure": "a measured one from the Crystallography Open Database"}, "values": {"refractive_index_at_long_wavelengths": 1.81, "electronic_permittivity": 3.29, "refractive_index_at_589_nm": 1.89, "refractive_index_at_589_nm_by_polarisation": {"at 16° from b": 1.69, "at 24° from a": 1.95, "at 15° from c": 2.0}, "birefringence_at_long_wavelengths": 0.289, "birefringence_at_589_nm": 0.315, "abbe_number": 14, "onset_of_direct_absorption_at_1_per_μm_eV": 3.64, "onset_above_band_gap_eV": 0.03, "onset_of_direct_absorption_at_10_per_μm_eV": 3.8, "direct_absorption_at_589_nm_per_μm": 0, "efficiency_of_an_ideal_solar_cell_0.5_μm_thick_by_direct_absorption_percent": 0.7}, "ground_state": {"method": "r²SCAN", "program": "dft", "energy_above_hull_meV_per_atom": 773, "magnetic_order": "none"}, "notes_on_the_results": {"notes": ["Every transition is moved up by 0.88 eV, which makes the least direct gap 3.64 eV, as in HSE06. The band gap in HSE06 is 3.60 eV, and without phonons nothing is absorbed between the two.", "The transition across r²SCAN's least direct gap, at the zone-boundary point k = (0, 0.5, 0), is forbidden or nearly so: its Kane energy 2|p|²/m is under 0.01 eV. The first transition at that point whose mean Kane energy is 1 eV or more lies 0.87 eV higher.", "Some polarisation reaches 1 per μm at 3.64 eV, and at 3.87 eV all of them do, a spread of 0.23 eV. The first polarisation lies at 46° from c and the last at 38° from b, 87° apart. In between, the strongest absorption falls back to 1.5 per μm, at 3.74 eV.", "Up to 11 eV, the mean ε₂, smoothed by 0.1 eV, has 7 peaks, of which the lowest in energy and the most prominent are 3.8 at 4.1 eV, 3.7 at 4.6 eV, 4.0 at 6.1 eV and 1.8 at 8.6 eV."]}, "run_times": {"this_property": ["HSE06 single point with band energies (48 atoms, 18 k-points, bands at 6 k-points): 42 s on 32 vCPUs (AMD EPYC).", "r²SCAN single point with independent-particle optics (48 atoms, 32 k-points, 16-point k-mesh for the optics, 267 bands, k·p interpolation between the k-points): 41 s on 16 vCPUs (AMD EPYC).", "r²SCAN single point with independent-particle optics (48 atoms, 32 k-points, 1 k-point for the optics, 73 empty bands): 22 s on 16 vCPUs (AMD EPYC).", "Together these used 39 vCPU-minutes."]}}